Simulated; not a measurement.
{"formula": "YAg8", "space_group": "I4/mmm", "property": "optical response and colour of a metal", "method": {"name": "r²SCAN", "program": "dft", "known_error": "In our tests on 21 metals, its reflectance near 633 nm missed the measured one by 4 percentage points in the median, but by 19 to 28 in copper, TiN and AuAl₂, and in an earlier test by 38 in VN."}, "notes": ["The spectrum is that of independent particles, without local fields or spin–orbit coupling. The free electrons' damping isn't calculated, but taken as 0.1 eV. The transitions between bands are smeared by 0.1 eV, and their lifetimes, which would smooth peaks and dips, are left out.", "A reflectance is a flat surface's at normal incidence, and the colour is that of its mirror reflection in daylight. They and ε are means over polarisations. The film is free-standing and has that mean ε, and the sunlight is AM1.5G. The sphere is far smaller than the wavelength, and a value for a range is a mean over photon energy.", "r²SCAN puts the filled d bands of Ag too high, so any transitions from them begin too low, in a true metal by some tenths of an eV.", "The lowest plasmon is taken as the first energy at which ε₁ rises through zero with an ε₂ under 2, or under 5 if that zero is sharp. The strongest peak of energy loss can lie far higher. Over 8 eV ε₁ often grazes zero, so the plasmon can be many eV wide, and another zero could have counted. Its energy hasn't been tested against measurement."], "structure": {"cell": {"a": 8.81, "c": 4.31}, "sites": [["Y", "2a", 0, 0, 0], ["Ag", "8h", 0.3277, 0.3277, 0], ["Ag", "8i", 0.3388, 0, 0]], "relaxed_in": "r²SCAN", "starting_structure": "a calculated one from the Alexandria database"}, "values": {"unscreened_plasma_energy_of_free_electrons_eV": 5.13, "least_unscreened_plasma_energy_over_polarisations_eV": 4.82, "polarisation_of_plasmon_and_onset": "along c", "lowest_plasmon_eV": 8.81, "interband_onset_eV": null, "reflectance_percent": {"450 nm": 55, "550 nm": 75, "633 nm": 80, "650 nm": 80}, "permittivity_at_633_nm": {"ε1": -15, "ε2": 8.1}, "interband_ε2": {"0.5 eV": 126, "0.75 eV": 56, "1 eV": 45, "1.25 eV": 24, "1.5 eV": 14, "2 eV": 7.3, "3 eV": 4.2, "5 eV": 5.5}, "plasmonic_quality_−ε1/ε2_at_633_nm": 1.8, "colour_CIELAB": {"L*": 89, "a*": -3, "b*": 16, "C*": 16}, "sunlight_absorbed_by_an_opaque_piece_percent": 24, "daylight_through_a_10_nm_film_percent": 45, "width_of_hyperbolic_range_eV": 0.0, "absorption_of_a_small_sphere_in_water_um2_per_um3": {"400 to 700 nm": 38, "700 to 1350 nm": 2.8}, "mean_interband_ε2_from_800_to_2500_nm": 47}, "ground_state": {"method": "r²SCAN", "program": "dft", "energy_above_hull_meV_per_atom": 77, "magnetic_order": "none"}, "notes_on_the_results": {"notes": ["The free electrons' plasma energy is 5.13 eV (4.8 across c and 5.7 along c). The plasmon is given for light polarised along c, where the crystal conducts best. That polarisation's ε₁ first rises through zero at 3.44 eV, but with an ε₂ of 4.7 that is too damped to count as a plasmon. With such a loss a zero counts only if its width is under a fifth of its energy, and this one's width is 1.85 eV. The lowest zero that is sharp, or has little loss, is the plasmon at 8.81 eV.", "Up to 8 eV, the mean ε₂ of the transitions between bands has a local peak of 6.5 at 4.3 eV. For light polarised along c, the ε₂ of the transitions between bands is already over 1 at 0.3 eV, the lowest energy that is looked at, so no onset is given. A clear window, in which it stays under 1 just above the plasmon, is looked for only where the plasmon lies under 5 eV.", "At 633 nm, depending on the polarisation, it reflects 78% across c and 83% along c, a contrast of 6 points by the unrounded values.", "Between 0.5 and 5 eV, a small sphere of it in water absorbs with its most prominent peak at 2.91 eV, where its cross-section for each volume is 71 μm² per μm³ and ε is −3.0 + 4.1i for the polarisation that absorbs most. The sphere's plasmon needs ε₁ near −3.5 and a small ε₂.", "From 3.57 eV to 4.28 eV, ε₁ is negative for one polarisation and positive for another, and that is the widest of several such stretches. But to count as hyperbolic it has to be larger in size than ε₂ in both, and no such range is 0.05 eV wide. Within that stretch it comes nearest at 3.84 eV, where ε is −1.2 + 6.1i across c and 1.6 + 5.9i along c."]}, "run_times": {"this_property": ["r²SCAN single point with independent-particle optics (9 atoms, 360 k-points, 139 bands, k·p interpolation between the k-points): 99 s on 4 vCPUs (Intel Xeon)."]}}